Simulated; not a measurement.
{"formula": "GdCuO3", "space_group": "Pnma", "property": "Mössbauer parameters", "of": {"nucleus": "155Gd"}, "method": {"name": "r²SCAN", "program": "dft", "known_error": "In our tests its isomer shifts missed 17 measured ones by 0.02 mm/s on average, of a range of 0.7."}, "notes": ["The parameters are for atoms at rest. Velocities are for the γ ray of 86.5 keV. The coupling is eQVzz, for the ground level's tabulated quadrupole moment Q of +1270 mb (Stone, IAEA, INDC(NDS)-0833, 2021).", "The isomer shift is against a source in SmPd₃, from the density at the nucleus by a straight line that is fitted to the measured shifts of 17 sites. Thirteen of those sites are in closely related silicides, and none is in an oxide. In our tests on three metals, Vzz was 0.4 to 1.6 times the measured one.", "Spin–orbit coupling is left out, which can move the gradients at and beside Gd. In our tests it moved some heavy elements' by next to nothing, and Bi's in Bi₂Se₃ by over half.", "The gradients are those of the magnetic state, whose order, uneven filling of the orbitals or slight distortion can give a site a gradient or an asymmetry that the structure's symmetry forbids.", "The remaining notes are on the crystal's structure and ground state.", "r²SCAN can choose the wrong magnetic order, or give one to a crystal that really has none."], "caution": "The crystal's structure or ground state is in some doubt; see the notes after the results.", "values": {"sites": {"Gd": {"isomer_shift_mm_per_s": 0.53, "quadrupole_coupling_mm_per_s": 4.0, "Vzz_1e21_V_per_m2": 9.08, "asymmetry": 0.53, "Vzz_axis": "towards a neighbouring O"}}}, "structure": {"cell": {"a": 6.292, "b": 7.027, "c": 5.253}, "sites": [["Gd", "4c", 0.1034, 0.25, 0.4747], ["Cu", "4a", 0, 0, 0], ["O", "4c", 0.4608, 0.25, 0.6132], ["O", "8d", 0.1554, 0.5476, 0.7113]], "relaxed_in": "r²SCAN", "starting_structure": "a calculated one from the Open Quantum Materials Database"}, "ground_state": {"method": "r²SCAN", "program": "dft", "energy_above_hull_meV_per_atom": 28, "magnetic_order": "antiferromagnetic", "kind_of_order_is_decided_in_this_method": false}, "notes_on_the_results": {"notes": ["No hyperfine field is given, since in our tests at Eu and Gd its contact part was 3 to 8 times the whole measured field.", "The remaining notes are on the crystal's structure and ground state.", "Learned potentials relaxed some other structures of this formula and put them higher, and DFT didn't calculate them, so one may still be lower.", "The magnetic order is undecided, since the lowest states are too close to rank with confidence.", "In r²SCAN, a gap as narrow as this crystal's is often half the real one, or less."]}, "run_times": {"this_property": ["r²SCAN single point with electric field gradients (20 atoms, 160 k-points, spin-polarised): 58 s on 16 vCPUs (AMD EPYC)."]}}